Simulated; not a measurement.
{"formula": "CaLa3Rh", "space_group": "Pm-3m", "property": "relaxed structure and formation energy", "method": {"name": "r²SCAN", "program": "our DFT code", "known_error": "On alloys and other crystals with few anions or none in our tests, it missed measured formation enthalpies by 0.05 eV per atom and volumes by 1.5% on average. Its competing phases and elements may have used any of our builds. Put on one zero, their energies agreed within 0.13 meV per atom in nine of ten, but about one magnetic run in fifty ended in another state."}, "notes": ["A learned potential took the relaxation's first steps, and DFT finished it. No distortion of lower symmetry was looked for, except any that an order of spins or orbitals brings, so the crystal may be unstable against one.", "The hull is built from a list of measured and predicted phases of these elements, in the same method. Most of those were relaxed by a learned potential and then loosely by DFT, which in a few left the potential's cell as it was.", "In our tests the cohesive energies of 22 transition metals missed by 0.4 eV per atom on average, and a compound carries its elements' errors in proportion.", "The states at the Fermi level are averaged over about 0.1 eV.", "The formation energy is relative to fcc Ca, double hcp La and fcc Rh.", "Our list of phases has no other structure of this formula, so none was compared."], "values": {"formation_energy_eV_per_atom": -0.303, "energy_above_hull_meV_per_atom": 78, "cohesive_energy_eV_per_atom": 4.17, "band_gap_eV": 0.0, "states_at_fermi_level_per_eV_per_atom": 1.43, "unenhanced_sommerfeld_coefficient_mJ_per_K2_per_mol_of_atoms": 3.36, "density_g_per_cm3": 4.98, "volume_Å3_per_atom": 37.31, "magnetic_order": "none", "dimensions_of_bonding": 3, "is_polar": false, "nearest_neighbours_Å": {"La–Rh": 2.86, "Ca–La": 4.04}, "neighbours": {"Ca": "12 La at 4.04 Å [cuboctahedron]", "La": "2 Rh at 2.86 Å (180° apart), 4 Ca at 4.04 Å and 8 La at 4.04 Å", "Rh": "6 La at 2.86 Å [octahedron]"}, "lowest_mixture_of_other_formulas": [{"formula": "La7Rh3", "space_group": "P6_3mc", "share_of_atoms": 0.667, "formation_energy_eV_per_atom": -0.572, "structure_is_from": "the Materials Project"}, {"formula": "Ca", "share_of_atoms": 0.2}, {"formula": "La", "share_of_atoms": 0.133}], "energy_above_that_mixture_meV_per_atom": 78}, "structure": {"cell": {"a": 5.714}, "sites": [["Ca", "1a", 0, 0, 0], ["La", "3c", 0, 0.5, 0.5], ["Rh", "1b", 0.5, 0.5, 0.5]], "relaxed_in": "r²SCAN", "before_relaxation": {"source": "a calculated one from the Alexandria database", "space_group": "Pm-3m", "cell": {"a": 5.712}, "sites": [["Ca", "1a", 0, 0, 0], ["La", "3c", 0, 0.5, 0.5], ["Rh", "1b", 0.5, 0.5, 0.5]]}}, "repeats": [{"of": "relaxation and ground state", "report": ["VASP relaxed CaLa₃Rh again in r²SCAN, from our DFT code's structure but with its own starting spins, with VASP's own PAW files and energies of the elements. Our DFT code's values are in brackets.", "It has space group Pm-3m, with a = 5.714 Å (5.714 Å).", "Formation energy: −0.307 eV per atom (−0.303).", "Volume: 37.32 Å³ per atom (37.31).", "Gap: 0.00 eV (0.00)."], "run_times": {"this_calculation": ["The learned potential PET-OMat, finite-difference Hessian to precondition DFT's relaxation, 5 runs (5 atoms): 8 to 11 s each on 4 vCPUs (Intel Xeon), summing to 46 s."]}}], "notes_on_the_results": {"notes": ["No lower state came from starting with parallel or opposed spins. The first, coarse run had moments, which died in the relaxation."]}, "run_times": {"relaxation_and_ground_state": ["The learned potential PET-MAD, first guess at the structure, which DFT may not use (5 atoms): 12 s on 4 vCPUs (Intel Xeon).", "Our DFT code, r²SCAN single point, 9 runs: from 6 s (5 atoms, 256 k-points, light settings) to 65 s (10 atoms, 128 k-points, spin-polarised, light settings) on 4 vCPUs, summing to 3.2 min.", "Our DFT code, r²SCAN relaxation, 3 runs (5 atoms): from 11 s (500 k-points, 4 steps) to 22 s (256 k-points, spin-polarised, 5 steps) on 4 vCPUs (AMD EPYC), summing to 53 s.", "Our DFT code, r²SCAN single point with band energies (5 atoms, 256 k-points, bands at 55 k-points): 21 s on 4 vCPUs (Intel Xeon).", "Together these used 19 vCPU-minutes."]}}